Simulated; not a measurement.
{"formula": "Sn4Se3S2", "space_group": "C2/m", "property": "Mössbauer parameters", "of": {"nucleus": "119Sn"}, "method": {"name": "r²SCAN+rVV10", "program": "dft", "known_error": "In our tests its isomer shifts missed 27 measured ones by 0.12 mm/s on average, and its splittings were typically a quarter off, and too large for tin(II)."}, "notes": ["The parameters are for atoms at rest. Velocities are for the γ ray of 23.87 keV. The splitting has the sign of eQVzz, for the excited level's tabulated quadrupole moment Q of −132 mb (Stone, IAEA, INDC(NDS)-0833, 2021). A site's number counts its element's sites in the structure's order.", "The isomer shift is against CaSnO₃ or SnO₂, from the density at the nucleus by a straight line that is fitted to the measured shifts of 27 sites. How well it ranks similar crystals hasn't been tested.", "Spin–orbit coupling is left out, which can move the gradients at and beside Sn. In our tests it moved some heavy elements' by next to nothing, and Bi's in Bi₂Se₃ by over half."], "structure": {"cell": {"a": 13.532, "b": 4.088, "c": 10.129, "beta": 121.91}, "sites": [["Sn", "4i", 0.2089, 0, 0.3165], ["Sn", "4i", 0.4007, 0, 0.1071], ["Se", "2a", 0, 0, 0], ["Se", "4i", 0.19, 0, 0.795], ["S", "4i", 0.3863, 0, 0.6133]], "relaxed_in": "r²SCAN+rVV10", "starting_structure": "a calculated one from the Alexandria database"}, "values": {"sites": {"Sn1": {"isomer_shift_mm_per_s": 3.08, "quadrupole_splitting_mm_per_s": 0.28, "Vzz_1e21_V_per_m2": -3.27, "asymmetry": 0.41, "Vzz_axis": "at 45° to its shortest bond (to S)"}, "Sn2": {"isomer_shift_mm_per_s": 3.14, "quadrupole_splitting_mm_per_s": -0.37, "Vzz_1e21_V_per_m2": 4.28, "asymmetry": 0.47, "Vzz_axis": "at 19° to its shortest bond (to S)"}}, "mean_isomer_shift_mm_per_s": 3.11}, "ground_state": {"method": "r²SCAN+rVV10", "program": "dft", "energy_above_hull_meV_per_atom": 73, "magnetic_order": "none"}, "notes_on_the_results": {"notes": ["By Löwdin's projections, Sn1's valence shell holds 1.71 s and 1.80 p electrons, of which the p orbital along the axis of Vzz holds 0.63 electrons, and the two across it 0.59 each on average; Sn2's valence shell holds 1.73 s and 1.85 p electrons, of which the p orbital along the axis of Vzz holds 0.59 electrons, and the two across it 0.63 each on average. These counts move charge from anions to cations, so they compare only between sites with like neighbours, and to about 0.03 electron. In our tests an imbalance of under 0.2 electron followed the gradient poorly. In a few test crystals an s electron was worth about +3.6 mm/s of shift, and a p electron −0.4."]}, "run_times": {"this_property": ["r²SCAN+rVV10 single point with electric field gradients, 2 runs (9 atoms): 25 s (864 k-points) and 40 s (1,701 k-points) on 16 vCPUs (AMD EPYC).", "r²SCAN+rVV10 single point (9 atoms, 400 k-points): 21 s on 16 vCPUs (AMD EPYC).", "Together these used 23 vCPU-minutes."]}}